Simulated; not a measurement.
{"formula": "PbTe", "space_group": "Fm-3m", "property": "sound speeds, the Debye temperature, and rough estimates of the thermal conductivity", "method": {"name": "Christoffel's equation for sound, starting from the crystal as relaxed in BLYP", "program": "dft", "run_in": "BLYP", "by_quantity": ["Debye temperature, longitudinal speed of sound, transverse speed of sound: BLYP, from the elastic constants"], "in_general": "The elastic constants, from strained cells in the ground state's own method, give the speeds and the Debye temperature. Cahill's model gives the conductivity of a glass, and Slack's formula a rough one for the crystal, with no scattering calculated and the anharmonicity guessed from Poisson's ratio. In our test on 51 measured crystals, with r²SCAN's elastic constants, Slack's was typically off by a factor of 2.6, either way. The ground state's own program gives the stresses. Our own scripts fit the elastic constants to them, and apply the published formulas."}, "values": {"longitudinal_sound_speed_of_a_polycrystal_in_km/s": 2.88, "shear_sound_speed_of_a_polycrystal_in_km/s": 1.7, "Debye_mean_of_the_sound_speeds_in_km/s": 1.84, "highest_sound_speed_in_any_direction_in_km/s": 3.35, "lowest_sound_speed_in_any_direction_in_km/s": 1.4, "acoustic_impedance_of_a_polycrystal_in_MRayl": 21.0, "Debye_temperature_from_the_elastic_constants_in_K": 163, "least_lattice_thermal_conductivity_at_300_K_by_Cahill's_model_in_W/(m_K)": 0.3, "lattice_thermal_conductivity_at_300_K_by_Slack's_formula_in_W/(m_K)": 8.2}, "structure": {"cell": {"a": 6.736}, "sites": [["Pb", "4a", 0, 0, 0], ["Te", "4b", 0.5, 0.5, 0.5]], "relaxed_in": "BLYP", "starting_structure": "a measured one from the Crystallography Open Database"}, "notes_on_the_results": {"notes": ["Sound, from the elastic constants by the DFT code's BLYP: in a polycrystal 2.88 km/s lengthwise and 1.70 in shear, from a bulk modulus of 32.3 GPa, a shear modulus of 21.1 GPa and a density of 7.27 g/cm³. Its acoustic impedance is 21.0 MRayl.", "The three waves' speeds in km/s are 3.35, 1.40 and 1.40 along a. Over all directions they range from 1.40 to 3.35.", "Debye temperature: 163 K, from a mean speed of 1.84 km/s, which is over the single crystal's directions and weights the slowest waves most.", "Cahill's model gives 0.30 W/(m K) at 300 K for the conductivity that its lattice would have as a glass, which is roughly the least that it could have.", "Slack's formula gives 8.2 W/(m K) at 300 K, for 2 atoms in the primitive cell and a Grüneisen parameter of 1.42, which is only guessed from Poisson's ratio, 0.23. No scattering of phonons was calculated."]}, "run_times": {"this_calculation": ["BLYP relaxation in a fixed cell for the elastic constants, 2 runs (2 atoms, 6×6×6 k-mesh, 1 step): 5 to 6 s each on 4 vCPUs (Intel Xeon)."]}}